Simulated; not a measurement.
{"formula": "KLiBaZnF6", "space_group": "F-43m", "property": "electric field gradients and quadrupole couplings", "method": {"name": "r²SCAN", "program": "dft", "known_error": "In our tests on 74 crystals, 83 quadrupole couplings of various elements lay typically 10% from the measured ones, and within 25% four times in five, though small ones can be far off."}, "notes": ["The gradients are for atoms at rest. Vzz is the tensor's principal value of largest size.", "The remaining notes are on the crystal's structure and ground state.", "The gap of a halide in r²SCAN is typically 25 to 35% too narrow, by our tests."], "caution": "The crystal's structure or ground state is in some doubt; see the notes after the results.", "structure": {"cell": {"a": 8.047}, "sites": [["K", "4a", 0, 0, 0], ["Li", "4c", 0.25, 0.25, 0.25], ["Ba", "4b", 0.5, 0.5, 0.5], ["Zn", "4d", 0.75, 0.75, 0.75], ["F", "24g", 0.4997, 0.25, 0.25]], "relaxed_in": "r²SCAN", "starting_structure": "a calculated one from the Materials Project"}, "values": {"sites": {"K": {"Vzz_1e21_V_per_m2": 0.0}, "Li": {"Vzz_1e21_V_per_m2": 0.0}, "Ba": {"Vzz_1e21_V_per_m2": 0.0}, "Zn": {"Vzz_1e21_V_per_m2": 0.0}, "F": {"Vzz_1e21_V_per_m2": 4.47, "asymmetry": 0.56, "Vzz_axis": "along ⟨100⟩ (along its bonds to Li and Zn)"}}}, "ground_state": {"method": "r²SCAN", "program": "dft", "energy_above_hull_meV_per_atom": 0, "magnetic_order": "none"}, "notes_on_the_results": {"notes": ["By Löwdin's projections, F's p orbital along the axis of Vzz holds 1.89 electrons, and the two across it 1.93 each on average. These counts move charge from anions to cations, so they compare only between sites with like neighbours, and to about 0.03 electron. In our tests an imbalance of under 0.2 electron followed the gradient poorly.", "The remaining notes are on the crystal's structure and ground state.", "Learned potentials relaxed some other structures of this formula and put them higher, and DFT didn't calculate them, so one may still be lower."]}, "run_times": {"this_property": ["r²SCAN single point with electric field gradients (10 atoms, 7×7×7 k-mesh): 8 s on 4 vCPUs (AMD EPYC).", "r²SCAN single point (10 atoms, 7×7×7 k-mesh): 7 s on 4 vCPUs (AMD EPYC).", "Together these used 60 vCPU-seconds."]}}